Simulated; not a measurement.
{"formula": "RbTl(SO4)2", "space_group": "R32", "property": "infrared spectrum", "method": {"name": "r²SCAN, from the harmonic vibrations at Γ and the Born charges", "program": "dft", "known_error": "In our tests of r²SCAN on 200 measured infrared and Raman lines of 41 crystals, half of the frequencies were within 1.6% and nine in ten within 7%, soft ones worst, but no intensity was compared with a measurement."}, "notes": ["By symmetry, the optical modes are 5A1, seen in Raman spectra alone; 6A2, seen in infrared spectra alone; and 11E, seen in both Raman and infrared spectra.", "Only a few kinds of bond are examined in naming a mode's motion, so it may also stretch others.", "The lines are at their harmonic, transverse frequencies, and a negative one is imaginary. Stability away from Γ wasn't calculated. Intensities are areas, averaged over directions and for a mole of the formula as it's written. A relative one has the largest as 100, and is null where symmetry forbids the line. Brackets give the direction of the field that is absorbed. Only the main shares of the kinetic energy are given.", "The values leave out spin–orbit coupling.", "The remaining notes are on the crystal's structure and ground state.", "A real form can lie above another if it is made at high pressure or temperature. DFT can also misrank two forms, as r²SCAN puts rutile above anatase, and hcp Co above bcc.", "The gap in r²SCAN is typically 20 to 30% too narrow, by our tests."], "values": {"infrared_active_lines": 17, "strongest_line_cm-1": null, "as_calculated_for_the_unstable_structure": {"strongest_line_cm-1": 1019, "its_intensity_km_per_mol": 3185, "total_intensity_km_per_mol": 8261, "highest_polar_longitudinal_frequency_cm-1": 1261, "lines": [{"frequency_cm-1": -57, "symmetry": "E (⊥ c)", "relative_intensity": 0, "raman_active": true, "kinetic_energy": "O 79%"}, {"frequency_cm-1": 69, "symmetry": "A2 (∥ c)", "relative_intensity": 1, "raman_active": false, "kinetic_energy": "Rb 81%"}, {"frequency_cm-1": 80, "symmetry": "E (⊥ c)", "relative_intensity": 0, "raman_active": true, "kinetic_energy": "Rb 66%, O 17%"}, {"frequency_cm-1": 107, "symmetry": "E (⊥ c)", "relative_intensity": 7, "raman_active": true, "kinetic_energy": "O 67%, Tl 25%"}, {"frequency_cm-1": 131, "symmetry": "E (⊥ c)", "relative_intensity": 2, "raman_active": true, "kinetic_energy": "O 77%"}, {"frequency_cm-1": 133, "symmetry": "A2 (∥ c)", "relative_intensity": 1, "raman_active": false, "kinetic_energy": "O 63%, Tl 30%"}, {"frequency_cm-1": 170, "symmetry": "A1", "relative_intensity": null, "raman_active": true, "kinetic_energy": "O 76%, S 24%", "motion": "shifts SO₄ groups"}, {"frequency_cm-1": 189, "symmetry": "E (⊥ c)", "relative_intensity": 8, "raman_active": true, "kinetic_energy": "O 74%, Tl 16%"}, {"frequency_cm-1": 281, "symmetry": "A1", "relative_intensity": null, "raman_active": true, "kinetic_energy": "O 88%", "motion": "turns SO₄ groups"}, {"frequency_cm-1": 295, "symmetry": "A2 (∥ c)", "relative_intensity": 3, "raman_active": false, "kinetic_energy": "O 69%, Tl 22%", "motion": "turns SO₄ groups"}, {"frequency_cm-1": 429, "symmetry": "E (⊥ c)", "relative_intensity": 0, "raman_active": true, "kinetic_energy": "O 98%", "motion": "bends SO₄ groups"}, {"frequency_cm-1": 436, "symmetry": "E (⊥ c)", "relative_intensity": 2, "raman_active": true, "kinetic_energy": "O 98%", "motion": "bends SO₄ groups"}, {"frequency_cm-1": 560, "symmetry": "A2 (∥ c)", "relative_intensity": 3, "raman_active": false, "kinetic_energy": "O 77%, S 23%", "motion": "bends SO₄ groups"}, {"frequency_cm-1": 568, "symmetry": "A1", "relative_intensity": null, "raman_active": true, "kinetic_energy": "O 81%, S 19%", "motion": "bends SO₄ groups"}, {"frequency_cm-1": 617, "symmetry": "E (⊥ c)", "relative_intensity": 11, "raman_active": true, "kinetic_energy": "O 75%, S 25%", "motion": "bends SO₄ groups"}, {"frequency_cm-1": 621, "symmetry": "E (⊥ c)", "relative_intensity": 0, "raman_active": true, "kinetic_energy": "O 73%, S 27%", "motion": "bends SO₄ groups"}, {"frequency_cm-1": 961, "symmetry": "E (⊥ c)", "relative_intensity": 64, "raman_active": true, "kinetic_energy": "O 58%, S 42%", "motion": "stretches S–O antisymmetrically"}, {"frequency_cm-1": 980, "symmetry": "A2 (∥ c)", "relative_intensity": 8, "raman_active": false, "kinetic_energy": "O 97%", "motion": "stretches S–O symmetrically"}, {"frequency_cm-1": 989, "symmetry": "A1", "relative_intensity": null, "raman_active": true, "kinetic_energy": "O 99%", "motion": "stretches S–O symmetrically"}, {"frequency_cm-1": 1019, "symmetry": "E (⊥ c)", "relative_intensity": 100, "raman_active": true, "kinetic_energy": "O 59%, S 40%", "motion": "stretches S–O antisymmetrically"}, {"frequency_cm-1": 1196, "symmetry": "A2 (∥ c)", "relative_intensity": 48, "raman_active": false, "kinetic_energy": "O 58%, S 42%", "motion": "stretches S–O antisymmetrically"}, {"frequency_cm-1": 1261, "symmetry": "A1", "relative_intensity": null, "raman_active": true, "kinetic_energy": "O 56%, S 44%", "motion": "stretches S–O antisymmetrically"}]}}, "structure": {"cell": {"a": 4.903, "c": 25.857}, "sites": [["Rb", "3a", 0, 0, 0], ["Tl", "3b", 0, 0, 0.5], ["S", "6c", 0, 0, 0.2415], ["O", "6c", 0, 0, 0.2976], ["O", "18f", 0.0052, 0.7159, 0.2219]], "relaxed_in": "r²SCAN", "starting_structure": "a calculated one from the Materials Project"}, "ground_state": {"method": "r²SCAN", "program": "dft", "energy_above_hull_meV_per_atom": 13, "magnetic_order": "none"}, "notes_on_the_results": {"notes": ["No line or strength counts as a value, since the structure is unstable.", "The Born charges, as means over directions and each element's atoms, are 1.32 for Rb, 3.47 for Tl, 3.98 for S and −1.59 for O. A line's dipole needn't follow from the mean Born charges, since their principal values run from −3.04 to −0.80 for O.", "An imaginary frequency means that in r²SCAN the crystal would distort along that vibration. Moving the atoms along the vibration at 57i cm⁻¹ would lower the space group to C2, or further, depending on how its components are combined.", "The remaining notes are on the crystal's structure and ground state.", "The crystal lies 13 meV per atom above another structure of this formula, one from OQMD in space group C2."]}, "run_times": {"this_property": ["r²SCAN DFPT Γ-point phonons, permittivity and Born charges with their ground state (12 atoms, 108 k-points, further k-points of its own for the field's response): 29 s on 16 vCPUs (AMD EPYC)."]}}